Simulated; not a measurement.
{"formula": "CuAu3GaAl", "space_group": "P2_1/m", "property": "Mössbauer parameters", "of": {"nucleus": "197Au"}, "method": {"name": "r²SCAN", "program": "dft", "known_error": "Those of linear gold(I) were 11 to 38% too small, and those of square-planar gold(III) up to 1.9 mm/s off, most of all where the measured one is near zero."}, "notes": ["Spin–orbit coupling is left out, which can move the gradients at and beside Au. In our tests it moved some heavy elements' by next to nothing, and Bi's in Bi₂Se₃ by over half.", "The line was fitted to shifts from −1.47 to +2.45 mm/s, so one outside that range may be further off."], "values": {"sites": {"Au1": {"isomer_shift_mm_per_s": null, "quadrupole_splitting_mm_per_s": -1.0, "Vzz_1e21_V_per_m2": -8.75, "asymmetry": 0.68, "Vzz_axis": "towards a neighbouring Ga"}, "Au2": {"isomer_shift_mm_per_s": null, "quadrupole_splitting_mm_per_s": -1.24, "Vzz_1e21_V_per_m2": -11.3, "asymmetry": 0.48, "Vzz_axis": "at 52° to its shortest bond (to Al)"}, "Au3": {"isomer_shift_mm_per_s": null, "quadrupole_splitting_mm_per_s": -1.35, "Vzz_1e21_V_per_m2": -12.7, "asymmetry": 0.01, "Vzz_axis": "at 54° to its shortest bond (to Al)"}}}, "structure": {"cell": {"a": 6.578, "b": 3.597, "c": 8.59, "beta": 107.82}, "sites": [["Cu", "2e", 0.014, 0.25, 0.1092], ["Au", "2e", 0.3153, 0.25, 0.9194], ["Au", "2e", 0.3363, 0.25, 0.3961], ["Au", "2e", 0.7479, 0.25, 0.3537], ["Ga", "2e", 0.676, 0.25, 0.8411], ["Al", "2e", 0.9754, 0.25, 0.6547]], "relaxed_in": "r²SCAN", "starting_structure": "a calculated one from the Alexandria database"}, "ground_state": {"method": "r²SCAN", "program": "dft", "energy_above_hull_meV_per_atom": 59, "magnetic_order": "none"}, "notes_on_the_results": {"notes": ["The parameters are for atoms at rest. Velocities are for the γ ray of 77.3 keV. The splitting has the sign of eQVzz, for the ground level's tabulated quadrupole moment Q of +547 mb (Stone, IAEA, INDC(NDS)-0833, 2021). A site's number counts its element's sites in the structure's order.", "At Au1 the isomer shift comes out as +1.73 mm/s.", "At Au2 the isomer shift comes out as +2.53 mm/s.", "At Au3 the isomer shift comes out as +3.38 mm/s.", "By Löwdin's projections in the DFT code, Au1's d orbitals hold 9.66 electrons, and dxy + dx²−y² − (dxz + dyz)/2 − dz² is +0.02, with z along the axis of Vzz; Au2's d orbitals hold 9.64 electrons, and dxy + dx²−y² − (dxz + dyz)/2 − dz² is −0.01, with z along the axis of Vzz; Au3's d orbitals hold 9.65 electrons, and dxy + dx²−y² − (dxz + dyz)/2 − dz² is −0.01, with z along the axis of Vzz. These counts move charge from anions to cations, so they compare only between sites with like neighbours, and to about 0.03 electron. A positive imbalance makes Vzz more positive, but uneven p orbitals, which aren't counted, often outweigh it.", "The isomer shift is against a source in Pt, from the density at the nucleus by a straight line that is fitted to the measured shifts of 12 sites. It misses those by nearly a fifth of their range, so the shift isn't given as a value."]}, "run_times": {"this_property": ["r²SCAN single point with electric field gradients (12 atoms, 968 k-points): 77 s on 16 vCPUs (Intel Xeon).", "r²SCAN single point with electric field gradients on a coarser k-mesh as a check (12 atoms, 432 k-points): 74 s on 4 vCPUs (Intel Xeon).", "r²SCAN single point (12 atoms, 432 k-points): 27 s on 16 vCPUs (Intel Xeon).", "Together these used 33 vCPU-minutes."]}}